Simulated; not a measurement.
{"material": "amorphous SiO₂/largely crystalline HfO₂ with an oxide layer of 75% Th and 25% Mg", "family": "dipole layers between amorphous silica and largely crystalline hafnia", "design": {"dopant": "Th", "codopant": "Mg", "share": 25}, "added_cations_1e14_per_cm2": {"Mg": 1.81, "Th": 5.44}, "method": "Learned potentials made this structure. NEP89 quenched the two films, and PET-MAD relaxed them, and then, with every mass set to 25 u, melted the middle of the stack at 5000 K, held it at 3200 K for 4.5 ps, cooled it to 1400 K in 9 ps and then to 100 K, and relaxed it. r²SCAN at 500 eV (PAW, Γ point, dipole correction) then relaxed it for up to 12 steps, towards 0.12 eV/Å. Atoms tagged 0 stayed where the potentials put them, and those tagged 2 moved as one body. The undoped stacks' and crystalline oxides' values were calculated beforehand in the DFT code, with the same PAW files. A threshold shift is the vacuum step of a blank, which is the same stack with a layer of HfO₂, less this stack's.", "check_against_measurements": "This method missed its check: for six elements, differences between mean shifts were 0.32 V off, where 0.25 was allowed and predicting no change gives 0.44. That supports a large change's direction, and not its size. The other quantities are unchecked. No measured shift was compared for Th.", "limits": "There is no silicon channel, gate metal or fixed charge, and the layer was put at the interface by hand. The potentials have no explicit long-range electrostatics. PET-MAD's energies favour large dipoles more than r²SCAN's do, so it probably exaggerates differences between layers. The slab's free faces can set its gap. The melt's height is fixed by an assumed volume for each oxide, which the added thickness mostly repeats.", "note": "This is one small glass. Its step scatters from glass to glass by 0.6 to 1.2 V, depending on the layer, so only the mean of many is a prediction. A state's shares are as the DFT code divides it among the atoms, and another division would give other shares.", "zero_of_the_shifts": "The blank only adds HfO₂ to HfO₂, which should shift nothing, yet its vacuum step lies 0.26 ± 0.05 V from that of the stack with no layer, for an unknown cause. So the zero of these shifts is unsure by about that much, and those from the blank were mostly more negative than the measured ones.", "threshold_shift_of_all_cells_V": {"mean": -0.426, "standard_error": 0.066, "cells": 126, "mean_from_the_stack_with_no_layer": -0.151}, "r2SCAN": {"vacuum_step_hafnia_less_silica_eV": -1.782, "slab_gap_eV": 3.899, "highest_filled_state_shares": {"O": 0.86, "Si": 0.01, "Hf": 0.0, "Mg": 0.01, "Th": 0.12}, "lowest_empty_state_shares": {"O": 0.4, "Si": 0.0, "Hf": 0.59, "Mg": 0.0, "Th": 0.01}, "threshold_shift_V": 0.416, "largest_force_left_eV_per_angstrom": 0.077, "dopants": {"Mg": {"effective_coordination_number": 3.97, "oxygen_bond_angstrom": 1.978, "share_of_its_oxygens_on_Si": 0.38, "share_of_its_oxygens_on_Hf": 0.25}, "Th": {"effective_coordination_number": 4.97, "oxygen_bond_angstrom": 2.312, "share_of_its_oxygens_on_Si": 0.48, "share_of_its_oxygens_on_Hf": 0.59}}, "Si_O_Si_bridges": 39, "oxygens_on_one_Si": 18, "O_O_bonds": 0}, "structure_from_the_learned_potentials": {"cell_angstrom": [10.5, 10.5, 30.0], "elements": "O O O O O Si Si O Si Si Si Si O O O O O O Si O O O Si O Si Si O Si Si O O O O O O Si O O O O Si O O O O Si Si Si O O O Si Si Si O O O O O O O Si O O O Si O O Si Si O O Hf O O O Hf Hf O O O O Hf O O Hf O O Hf O Hf O O O Hf O O O O O Hf Hf O O O O O O O Hf O O O O O O O Hf Hf Hf Hf O O O O O Hf O O Hf Hf O O Hf Hf O O Hf Hf O Hf Hf O O O Mg O Th O Th Th O O Mg O O O O O Th O Th Th O O O", "tags": "0001110111010010110000111011001110100011000101001010110000100111100011111221121121211121112222111222211222222112111211222111222222121121121112211111111111111111111111", "positions_angstrom": [[0.65, 7.372, 8.947], [7.923, 1.244, 9.176], [8.606, 9.774, 6.163], [0.346, 4.344, 12.073], [4.667, 5.174, 10.742], [7.814, 6.854, 10.355], [7.054, 9.508, 6.605], [6.608, 7.524, 11.185], [7.943, 2.846, 9.514], [5.247, 3.726, 11.142], [3.577, 5.791, 7.538], [2.566, 6.519, 13.099], [9.646, 9.429, 8.47], [1.666, 3.479, 5.611], [9.037, 7.888, 10.45], [0.365, 2.667, 7.709], [0.503, 3.167, 14.427], [3.94, 7.679, 10.109], [6.63, 6.561, 7.341], [2.725, 1.775, 7.232], [2.504, 6.864, 6.938], [7.392, 6.573, 8.785], [5.063, 7.473, 17.797], [0.227, 1.072, 11.658], [5.703, 0.471, 14.186], [6.426, 0.661, 8.913], [5.679, 0.234, 10.281], [9.271, 4.251, 11.669], [10.016, 9.482, 6.902], [9.395, 3.806, 5.838], [9.155, 3.114, 10.533], [8.446, 5.536, 11.126], [2.357, 4.98, 13.675], [0.58, 0.2, 6.719], [4.476, 0.895, 13.146], [1.262, 1.297, 7.722], [8.175, 3.65, 8.151], [7.003, 2.709, 5.912], [6.556, 3.334, 10.252], [5.501, 3.808, 12.736], [0.353, 3.848, 6.562], [1.536, 0.612, 9.151], [5.041, 6.431, 7.629], [4.662, 5.952, 18.209], [3.737, 4.37, 6.792], [0.588, 3.68, 15.976], [5.783, 1.675, 6.221], [3.136, 2.977, 6.227], [5.756, 9.321, 13.902], [4.432, 2.27, 5.494], [6.308, 7.487, 16.688], [7.929, 3.869, 6.564], [3.431, 6.164, 10.33], [1.236, 0.263, 10.724], [6.676, 9.743, 8.178], [6.801, 7.912, 6.436], [5.627, 1.62, 7.855], [6.175, 0.134, 5.779], [6.811, 5.873, 14.48], [0.434, 5.36, 7.179], [0.163, 8.031, 6.486], [10.263, 8.504, 9.654], [0.745, 9.218, 10.713], [8.568, 3.707, 13.042], [2.768, 0.295, 11.401], [0.928, 6.899, 7.392], [2.892, 5.455, 8.969], [7.207, 5.324, 6.454], [3.463, 1.614, 12.092], [1.401, 3.774, 13.175], [2.299, 6.281, 11.502], [2.343, 2.537, 12.777], [1.732, 0.332, 20.446], [1.557, 0.155, 22.493], [10.302, 8.26, 24.503], [6.41, 1.402, 20.77], [4.972, 5.946, 20.252], [3.305, 1.572, 22.977], [2.974, 9.355, 20.096], [0.254, 6.669, 20.795], [6.806, 0.202, 24.448], [2.543, 0.732, 16.623], [10.303, 6.82, 22.98], [8.457, 6.123, 18.633], [0.182, 9.328, 20.261], [10.116, 2.545, 19.155], [5.053, 7.935, 22.69], [6.249, 4.243, 20.075], [1.552, 7.828, 19.752], [6.934, 1.495, 13.798], [5.054, 9.408, 24.078], [8.565, 5.406, 22.494], [3.304, 0.202, 24.45], [8.551, 7.932, 22.692], [5.376, 9.901, 20.271], [4.45, 2.566, 18.26], [10.267, 1.368, 20.878], [6.8, 8.261, 24.506], [5.054, 2.686, 22.686], [6.805, 5.451, 24.449], [5.054, 4.158, 24.077], [1.573, 4.943, 20.421], [9.661, 7.845, 15.929], [10.307, 5.451, 24.453], [3.304, 5.453, 24.451], [3.305, 8.262, 24.504], [8.565, 0.155, 22.494], [1.556, 5.405, 22.494], [10.306, 0.2, 24.451], [2.569, 2.406, 17.665], [3.402, 1.435, 20.839], [8.554, 2.683, 22.691], [10.441, 5.149, 16.133], [5.504, 0.134, 18.472], [0.467, 10.24, 14.713], [1.553, 7.933, 22.693], [10.075, 4.144, 20.459], [6.922, 3.787, 14.069], [3.302, 6.822, 22.979], [6.802, 6.822, 22.98], [1.554, 9.408, 24.079], [8.948, 0.647, 18.68], [5.242, 8.017, 19.328], [1.188, 0.994, 18.679], [5.059, 0.159, 22.493], [10.306, 3.011, 24.501], [8.554, 9.406, 24.079], [6.802, 3.012, 24.503], [1.557, 2.683, 22.69], [1.556, 4.157, 24.078], [8.178, 5.008, 20.212], [3.306, 3.011, 24.503], [3.929, 8.333, 16.98], [4.925, 2.747, 20.19], [6.803, 1.573, 22.978], [3.1, 6.745, 20.844], [1.24, 8.395, 17.783], [8.557, 4.157, 24.078], [5.396, 7.26, 14.733], [8.963, 9.362, 13.182], [8.894, 10.213, 20.458], [10.305, 1.57, 22.977], [5.055, 5.408, 22.492], [8.3, 3.276, 18.76], [3.62, 4.282, 20.513], [4.208, 10.289, 16.977], [0.084, 2.522, 16.987], [7.18, 1.665, 17.289], [2.163, 3.942, 16.392], [5.02, 8.987, 11.444], [0.192, 10.285, 16.84], [7.207, 9.288, 20.479], [1.538, 3.34, 19.169], [10.358, 8.401, 14.126], [5.452, 0.705, 15.761], [7.275, 3.568, 16.015], [3.985, 6.205, 15.484], [1.549, 7.359, 14.051], [1.761, 6.036, 18.697], [9.353, 0.809, 13.501], [8.659, 0.722, 15.973], [2.078, 6.569, 16.502], [8.378, 6.198, 16.509], [4.057, 7.268, 13.099], [6.839, 6.49, 20.921], [4.164, 2.527, 10.959]]}, "structure_after_r2SCAN": {"cell_angstrom": [10.5, 10.5, 30.0], "elements": "O O O O O Si Si O Si Si Si Si O O O O O O Si O O O Si O Si Si O Si Si O O O O O O Si O O O O Si O O O O Si Si Si O O O Si Si Si O O O O O O O Si O O O Si O O Si Si O O Hf O O O Hf Hf O O O O Hf O O Hf O O Hf O Hf O O O Hf O O O O O Hf Hf O O O O O O O Hf O O O O O O O Hf Hf Hf Hf O O O O O Hf O O Hf Hf O O Hf Hf O O Hf Hf O Hf Hf O O O Mg O Th O Th Th O O Mg O O O O O Th O Th Th O O O", "tags": "0001110111010010110000111011001110100011000101001010110000100111100011111221121121211121112222111222211222222112111211222111222222121121121112211111111111111111111111", "positions_angstrom": [[0.65, 7.372, 8.947], [7.923, 1.244, 9.176], [8.606, 9.774, 6.163], [0.43, 4.363, 11.978], [4.691, 5.186, 10.714], [7.832, 6.858, 10.348], [7.054, 9.508, 6.605], [6.624, 7.48, 11.205], [7.958, 2.845, 9.51], [5.267, 3.739, 11.119], [3.577, 5.791, 7.538], [2.652, 6.549, 13.028], [9.646, 9.429, 8.47], [1.666, 3.479, 5.611], [9.028, 7.924, 10.443], [0.365, 2.667, 7.709], [0.581, 3.217, 14.335], [3.988, 7.69, 10.049], [6.63, 6.561, 7.341], [2.725, 1.775, 7.232], [2.504, 6.864, 6.938], [7.392, 6.573, 8.785], [5.243, 7.546, 17.664], [0.289, 1.124, 11.618], [5.805, 0.509, 14.087], [6.426, 0.661, 8.913], [5.697, 0.272, 10.287], [9.349, 4.265, 11.604], [10.016, 9.482, 6.902], [9.395, 3.806, 5.838], [9.197, 3.108, 10.498], [8.525, 5.546, 11.07], [2.436, 5.012, 13.597], [0.58, 0.2, 6.719], [4.536, 0.913, 13.097], [1.262, 1.297, 7.722], [8.175, 3.65, 8.151], [7.003, 2.709, 5.912], [6.595, 3.356, 10.26], [5.512, 3.824, 12.714], [0.353, 3.848, 6.562], [1.536, 0.612, 9.151], [5.041, 6.431, 7.629], [4.856, 6.025, 18.081], [3.737, 4.37, 6.792], [0.722, 3.748, 15.87], [5.783, 1.675, 6.221], [3.136, 2.977, 6.227], [5.841, 9.357, 13.824], [4.432, 2.27, 5.494], [6.487, 7.555, 16.556], [7.929, 3.869, 6.564], [3.47, 6.185, 10.295], [1.273, 0.263, 10.719], [6.676, 9.743, 8.178], [6.801, 7.912, 6.436], [5.627, 1.62, 7.855], [6.175, 0.134, 5.779], [6.94, 5.918, 14.376], [0.434, 5.36, 7.179], [0.163, 8.031, 6.486], [10.27, 8.511, 9.654], [0.761, 9.224, 10.713], [8.659, 3.752, 12.994], [2.811, 0.29, 11.376], [0.928, 6.899, 7.392], [2.892, 5.455, 8.969], [7.207, 5.324, 6.454], [3.521, 1.617, 12.04], [1.485, 3.804, 13.082], [2.328, 6.333, 11.45], [2.422, 2.559, 12.729], [1.924, 0.42, 20.304], [1.758, 0.232, 22.354], [10.503, 8.337, 24.364], [6.6, 1.495, 20.63], [5.167, 6.027, 20.113], [3.506, 1.649, 22.837], [3.164, 9.445, 19.965], [0.448, 6.754, 20.674], [7.007, 0.279, 24.308], [2.706, 0.805, 16.491], [10.504, 6.897, 22.84], [8.634, 6.22, 18.489], [0.374, 9.41, 20.108], [10.296, 2.633, 19.033], [5.254, 8.012, 22.55], [6.426, 4.329, 19.914], [1.752, 7.906, 19.632], [7.018, 1.524, 13.645], [5.255, 9.485, 23.938], [8.766, 5.483, 22.354], [3.505, 0.279, 24.31], [8.752, 8.009, 22.552], [5.554, 9.985, 20.142], [4.613, 2.645, 18.132], [10.462, 1.442, 20.749], [7.001, 8.338, 24.366], [5.255, 2.763, 22.546], [7.006, 5.528, 24.309], [5.255, 4.234, 23.937], [1.764, 5.009, 20.286], [9.855, 7.924, 15.832], [10.508, 5.528, 24.314], [3.505, 5.53, 24.312], [3.506, 8.339, 24.364], [8.766, 0.232, 22.354], [1.757, 5.482, 22.354], [10.507, 0.277, 24.312], [2.743, 2.474, 17.524], [3.59, 1.518, 20.708], [8.755, 2.76, 22.552], [10.582, 5.218, 16.021], [5.662, 0.226, 18.356], [0.611, 10.308, 14.615], [1.754, 8.01, 22.553], [10.267, 4.234, 20.317], [6.989, 3.844, 13.98], [3.504, 6.9, 22.839], [7.003, 6.899, 22.84], [1.755, 9.484, 23.939], [9.117, 0.73, 18.566], [5.433, 8.106, 19.187], [1.375, 1.078, 18.54], [5.26, 0.236, 22.353], [10.507, 3.088, 24.361], [8.756, 9.483, 23.939], [7.003, 3.089, 24.363], [1.758, 2.76, 22.55], [1.758, 4.234, 23.939], [8.368, 5.092, 20.048], [3.507, 3.088, 24.363], [4.127, 8.395, 16.82], [5.104, 2.84, 20.055], [7.004, 1.65, 22.838], [3.3, 6.833, 20.71], [1.473, 8.47, 17.658], [8.758, 4.234, 23.938], [5.504, 7.292, 14.633], [9.044, 9.412, 13.116], [9.082, 10.283, 20.327], [10.506, 1.647, 22.837], [5.256, 5.485, 22.352], [8.48, 3.374, 18.638], [3.808, 4.365, 20.391], [4.356, 10.349, 16.86], [0.206, 2.61, 16.886], [7.344, 1.725, 17.197], [2.298, 3.997, 16.257], [5.052, 8.991, 11.406], [0.362, 10.326, 16.727], [7.39, 9.378, 20.358], [1.73, 3.406, 19.046], [10.49, 8.489, 14.004], [5.612, 0.769, 15.666], [7.379, 3.585, 15.896], [4.111, 6.232, 15.378], [1.657, 7.404, 13.982], [1.944, 6.108, 18.583], [9.407, 0.869, 13.458], [8.812, 0.746, 15.869], [2.183, 6.646, 16.387], [8.527, 6.293, 16.361], [4.141, 7.289, 13.014], [7.034, 6.569, 20.782], [4.201, 2.533, 10.898]]}, "run_times": ["melt and quench of 2 cells with the learned potential PET-MAD, 64 runs (166 atoms): 3,061 to 6,061 s each on 4 vCPUs (AMD EPYC, Intel Xeon).", "r²SCAN relaxation, 127 runs (166 atoms): 162 to 914 s each on 16 vCPUs (AMD EPYC, Intel Xeon).", "HSE06 single point, 4 runs (166 atoms): 492 to 948 s each on 16 vCPUs (AMD EPYC, Intel Xeon)."]}